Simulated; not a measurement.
{"formula": "Ca3Ga3TaSi2O14", "space_group": "P321", "property": "relaxed structure and ground state", "method": {"name": "r²SCANh", "program": "dft", "in_general": "The crystal is relaxed with density functional theory in a plane-wave PAW code, using r²SCANh, a hybrid of r²SCAN with a tenth of exact exchange, with spin. DFT starts from a learned potential's guess (PET-MAD or PET-OMat) where that lies near the starting structure, and from the starting structure too where the guess goes far. A few collinear magnetic orders are tried wherever a moment survives, and the relaxation keeps the starting symmetry unless such an order lowers it. All this is at 0 K, for perfectly ordered crystals, without zero-point energy, spin–orbit coupling, a Hubbard U or long-range dispersion forces. Here r²SCAN relaxes each crystal first and searches its magnetic orders. r²SCANh then relaxes it again on a coarser k-mesh, and its energy is corrected to the usual mesh by the change that r²SCAN shows between the two. That leaves an error of about 2 meV per atom in an insulator, and up to 20 in a metal. Where both functionals give a crystal no moments and a gap of over 0.15 eV, and r²SCAN shows that the coarser mesh displaces its structure, that is corrected in the same way."}, "structure": {"cell": {"a": 8.091, "c": 4.97}, "sites": [["Ca", "3e", 0.4235, 0, 0], ["Ga", "3f", 0.7448, 0, 0.5], ["Ta", "1a", 0, 0, 0], ["Si", "2d", "1/3", "2/3", 0.551], ["O", "2d", "1/3", "2/3", 0.2305], ["O", "6g", 0.0849, 0.2249, 0.2362], ["O", "6g", 0.1555, 0.679, 0.6893]], "relaxed_in": "r²SCANh", "starting_structure": "a measured one from the Crystallography Open Database", "before_relaxation": {"space_group": "P321", "cell": {"a": 8.108, "c": 4.985}, "sites": [["Ca", "3e", 0.4241, 0, 0], ["Ga", "3f", 0.7457, 0, 0.5], ["Ta", "1a", 0, 0, 0], ["Si", "2d", "1/3", "2/3", 0.5502], ["O", "2d", "1/3", "2/3", 0.2305], ["O", "6g", 0.0849, 0.225, 0.2367], ["O", "6g", 0.1572, 0.6806, 0.6871]]}}, "values": {"volume_Å3_per_atom": 12.25, "density_g_per_cm3": 4.66, "formation_energy_eV_per_atom": -2.93, "band_gap_eV": 5.71, "least_direct_gap_eV": 5.81, "magnetic_order": "none"}, "measured": ["Measured at an unlisted temperature: a = 8.108 Å and c = 4.985 Å (Zeitschrift für Kristallographie - New Crystal Structures 218, 389, 2003; COD 8100499). The relaxed volume is 0.7% smaller. In the measured cell, the relaxed fractional coordinates put every atom within 0.02 Å of its measured place."], "notes_on_the_results": {"notes": ["Relaxed Ca₃Ga₃TaSi₂O₁₄: space group P321, 23 atoms in the primitive cell, 12.25 Å³ per atom, 4.66 g/cm³", "Neighbours: Ca has 8 O (4 at 2.35 to 2.37 and 4 at 2.67 to 2.86 Å). Ga has 4 O (2 at 1.83 and 2 at 1.85 Å) [GaO₄ tetrahedron, angles 102 to 127°]. Ta has 6 O at 1.98 Å [TaO₆ octahedron, angles 83 to 101°]. Si has 4 O (1 at 1.59 and 3 at 1.64 Å) [SiO₄ tetrahedron, angles 104 to 115°]. O1 has 1 Si at 1.59 Å and 3 Ca at 2.67 Å. O2 has 1 Ga at 1.83 Å, 1 Ta at 1.98 Å (Ga–O–Ta 116°) and 1 Ca at 2.35 Å. O3 has 1 Si at 1.64 Å, 1 Ga at 1.85 Å (Si–O–Ga 123°) and 2 Ca at 2.37 and 2.86 Å. The shortest Ga–Si distance is 3.07 Å, Ga–Ta 3.23 Å, Ca–Si 3.29 Å, Ca–Ta 3.43 Å, Ga–Ga 3.58 Å and Ca–Ga 3.60 Å.", "Formation energy: −2.930 eV per atom, from fcc Ca (space group Fm-3m), α-Ga (space group Cmce), bcc Ta (space group Im-3m), Si (space group Fd-3m) and O₂ molecules.", "Magnetism: no moments.", "r²SCAN had relaxed the crystal to 12.31 Å³ per atom.", "Band gap (r²SCANh): 5.71 eV, indirect, from a point near k = (0, 0, 0.33) to Γ. The least direct gap is 5.81 eV, at Γ. On this structure r²SCAN's gap is 4.81 eV, and its least direct gap is 4.90 eV. Here k is in the reciprocal axes of the conventional cell."]}, "run_times": {"this_calculation": ["The learned potential PET-MAD, first guess at the structure, which DFT may not use (23 atoms): 10 s on 4 vCPUs (AMD EPYC).", "r²SCAN single point, 4 runs (23 atoms): from 9 s (16 k-points) to 32 s (180 k-points) on 4 vCPUs, summing to 93 s.", "r²SCAN relaxation (23 atoms, 36 k-points, 5 steps): 23 s on 4 vCPUs (Intel Xeon 6975P-C).", "r²SCANh relaxation (23 atoms, 16 k-points, 5 steps): 28 s on 16 vCPUs (AMD EPYC 9R45).", "r²SCAN single point with band energies, 2 runs (23 atoms, 36 k-points): 10 s (bands at 16 k-points) and 44 s (bands at 55 k-points) on 4 vCPUs.", "r²SCANh single point with band energies (23 atoms, 36 k-points, bands at 5 k-points): 57 s on 16 vCPUs (Intel Xeon).", "Together these used 35 vCPU-minutes."]}}